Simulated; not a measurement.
{"formula": "BaY2O4", "space_group": "Fd-3m", "property": "spin–orbit splittings at the band edges", "method": {"name": "r²SCAN with spin–orbit coupling", "program": "dft", "known_error": "In our tests on 11 semiconductors with no atom heavier than tellurium, r²SCAN's split-off energies were typically 5% under the measured ones (in Carrier and Wei, arXiv:cond-mat/0403409), while its gaps are usually too narrow, and its spin splittings have had only one test against measurement (Sakano et al., arXiv:1205.3005)."}, "notes": ["The bands, and so the gap, were made self-consistent with spin–orbit coupling, with no atom moved.", "The crystal has an inversion, which with time reversal keeps every level twofold, so no band's spins are split.", "The remaining notes are on the crystal's structure and ground state.", "The gap in r²SCAN is typically 20 to 30% too narrow, by our tests."], "caution": "The crystal's structure or ground state is in some doubt; see the notes after the results.", "values": {"r²SCAN_gap_without_the_coupling_eV": 3.89, "r²SCAN_gap_with_the_coupling_eV": 3.89, "valence_top_at": "X", "conduction_bottom_at": "Γ", "valence_spin_splitting_meV": 0, "valence_spin_splitting_coefficient_α_eV_Å": 0, "conduction_spin_splitting_meV": 0, "conduction_spin_splitting_coefficient_α_eV_Å": 0}, "structure": {"origin_choice": 2, "cell": {"a": 9.956}, "sites": [["Ba", "8a", 0.125, 0.125, 0.125], ["Y", "16d", 0.5, 0.5, 0.5], ["O", "32e", 0.2706, 0.2706, 0.2706]], "relaxed_in": "r²SCAN", "starting_structure": "a calculated one from the Open Quantum Materials Database"}, "ground_state": {"method": "r²SCAN", "program": "dft", "energy_above_hull_meV_per_atom": 31, "magnetic_order": "none"}, "notes_on_the_results": {"notes": ["Without the coupling, neither edge is a threefold level that lies clear of the other bands, so no split-off energy is given.", "The remaining notes are on the crystal's structure and ground state.", "The crystal lies 31 meV per atom above another structure of this formula, one from the Materials Project in space group Pnma."]}, "run_times": {"this_property": ["r²SCAN+SOC single point with band energies (14 atoms, 4×4×4 k-mesh, with a search for the band edges over many further k-points): 8 s on 16 vCPUs (AMD EPYC)."]}}